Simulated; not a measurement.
{"formula": "CaNi", "space_group": "R-3m", "property": "electric field gradients and quadrupole couplings", "method": {"name": "r²SCAN+rVV10", "program": "our DFT code", "known_error": "In our tests on 74 crystals, none a known magnet or with a U, 83 quadrupole couplings lay typically 10% from the measured ones, but small ones can be far off, and in four salts with nearly degenerate d orbitals Fe's Mössbauer splittings were mostly 1.6 to 3 times too large."}, "notes": ["The gradients are for atoms at rest. Vzz is the tensor's principal value of largest size. A coupling is the size of eQVzz/h, for the isotope's tabulated quadrupole moment Q (Stone, IAEA, INDC(NDS)-0833, 2021).", "The gradient at Ni is less sure than the known error says. In our repeats of gradients over 0.3 × 10²¹ V/m² that passed our other checks, our DFT code's and VASP's sizes differed by over a quarter at 17 of 48 sites of Ni and 12 of 44 of Ir, against 4% of all others.", "The gradients are those of the magnetic state, whose order, uneven filling of the orbitals or slight distortion can give a site a gradient or an asymmetry that the structure's symmetry forbids. Where it makes a site's atoms differ, the largest is given. An NQR line leaves out the hyperfine field of that order, which would split it."], "caution": "Some of these results are doubtful; see the notes after them.", "values": {"sites": {"Ca": {"Vzz_1e21_V_per_m2": -1.03, "asymmetry": 0.0, "Vzz_axis": "along c", "isotope": "43Ca", "quadrupole_coupling_size_MHz": 1.02, "highest_NQR_line_MHz": 0.218}, "Ni": {"Vzz_1e21_V_per_m2": -4.21, "asymmetry": 0.0, "isotope": "61Ni", "quadrupole_coupling_size_MHz": 16.5, "highest_NQR_line_MHz": 8.24}}}, "structure": {"cell": {"a": 3.919, "c": 21.954}, "sites": [["Ca", "6c", 0, 0, 0.086], ["Ni", "6c", 0, 0, 0.3331]], "relaxed_in": "r²SCAN+rVV10", "starting_structure": "a calculated one from the Alexandria database"}, "ground_state": {"method": "r²SCAN+rVV10", "program": "our DFT code", "energy_above_hull_meV_per_atom": 7, "magnetic_order": "ferromagnetic", "kind_of_order_is_decided_in_this_method": false}, "notes_on_the_results": {"notes": ["At Ni, a coarser mesh of k-points may change the gradient by up to a quarter, or by 0.04 × 10²¹ V/m² where it is small.", "The remaining notes are on the crystal's structure and ground state.", "Only estimates put some other structures of this formula higher, so one may still be lower. They rest partly on a stored DFT result in our DFT code's r²SCAN, shifted by a fit to the scale of our DFT code's r²SCAN+rVV10, and partly on a structure that a learned potential relaxed, and DFT didn't.", "The magnetic order is undecided, since the lowest states are too close to rank with confidence. DFT often gives a metal weak moments that the real one lacks, so this one's may not be real."]}, "run_times": {"this_property": ["Our DFT code, r²SCAN+rVV10 single point with electric field gradients, 2 runs (4 atoms, spin-polarised): 49 s (4,624 k-points) and 70 s (10,800 k-points) on 16 vCPUs (AMD EPYC)."]}}